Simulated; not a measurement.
{"material": "amorphous Sb₂₈Se₅₂S₂₀", "nominal_atomic_percent": {"S": 20.0, "Sb": 28.0, "Se": 52.0}, "how_its_cells_were_made": "A learned potential (a NEP) cooled 6 melts of about 100 atoms (starting temperature 1200 K) at 0.7 K/ps, under 0.3 GPa, and another, PET-MAD, annealed them. VASP, in r²SCAN+rVV10 without spin, then relaxed each glass's atoms and volume at 0 K. The melts were cooled under a load, which was chosen to bring six trial glasses near their measured densities. So fast a quench leaves more disorder than a real glass has, and the composition may really crystallise or unmix.", "cell": "Number 5 of 6. One cell's values scatter about the glass's.", "atoms_in_the_cell": {"S": 20, "Sb": 28, "Se": 52}, "structure": {"method": "A learned potential's quench, last relaxed in r²SCAN+rVV10 by our DFT code.", "cubic_cell_side_angstrom": 14.224, "positions_angstrom": {"S": [[0.17, 5.57, 4.2], [13.76, 7.1, 2.85], [5.97, 1.7, 10.18], [12.33, 12.89, 3.88], [0.32, 10.42, 13.61], [7.38, 4.84, 5.58], [3.66, 5.98, 1.52], [12.69, 3.83, 13.04], [0.7, 8.34, 6.19], [8.11, 2.79, 7.78], [3.04, 2.54, 2.7], [9.83, 0.76, 2.06], [6.35, 10.28, 7.66], [1.08, 0.25, 9.05], [13.49, 11.68, 10.47], [7.96, 7.04, 12.05], [11.11, 0.11, 7.19], [4.49, 13.65, 13.26], [10.18, 10.97, 6.17], [12.72, 6.27, 1.38]], "Sb": [[13.92, 3.52, 2.88], [4.82, 3.89, 3.98], [3.52, 6.83, 8.95], [9.87, 8.24, 7.54], [11.09, 1.93, 12.92], [8.26, 8.51, 0.86], [6.67, 13.65, 12.21], [13.56, 9.13, 11.7], [0.34, 3.27, 11.53], [13.39, 6.93, 7.47], [7.83, 1.53, 5.47], [10.4, 6.52, 12.01], [10.21, 4.44, 6.82], [13.14, 14.18, 5.82], [3.63, 11.64, 0.3], [12.23, 10.6, 4.81], [5.23, 5.11, 14.06], [2.6, 7.95, 13.31], [2.52, 13.2, 3.4], [6.8, 6.53, 7.19], [4.64, 8.09, 2.59], [5.95, 1.1, 1.49], [4.38, 10.07, 6.15], [8.43, 1.32, 9.74], [11.28, 12.02, 8.16], [13.87, 13.41, 12.37], [1.27, 12.05, 9.01], [5.25, 3.12, 8.3]], "Se": [[12.97, 0.59, 0.69], [5.4, 13.63, 7.77], [4.23, 6.77, 6.46], [2.41, 9.46, 11.22], [7.97, 14.13, 2.92], [1.91, 0.09, 11.12], [6.26, 10.28, 4.21], [10.43, 6.23, 1.91], [11.13, 8.84, 12.86], [4.83, 12.36, 2.57], [10.89, 9.41, 2.92], [5.27, 10.86, 9.48], [11.77, 12.78, 0.38], [13.0, 10.83, 0.93], [9.37, 5.92, 8.77], [5.97, 5.34, 9.45], [2.31, 9.46, 2.11], [6.66, 3.58, 2.16], [9.0, 11.78, 9.48], [12.08, 8.81, 8.77], [7.47, 1.45, 13.67], [9.51, 3.23, 11.08], [8.99, 10.63, 2.23], [5.11, 8.71, 10.56], [3.82, 6.13, 12.05], [8.02, 11.54, 13.05], [11.92, 2.74, 4.41], [1.68, 13.24, 0.96], [7.47, 13.45, 6.7], [1.47, 8.73, 8.29], [9.76, 12.35, 11.7], [5.29, 1.56, 5.06], [1.65, 4.4, 8.03], [9.65, 5.1, 0.02], [1.79, 10.7, 4.06], [12.24, 0.65, 10.97], [7.47, 6.93, 2.93], [2.89, 3.13, 9.6], [0.2, 6.76, 12.96], [12.19, 3.78, 8.57], [1.66, 3.33, 13.82], [0.47, 5.83, 10.8], [7.66, 8.54, 10.43], [7.67, 8.41, 4.77], [3.79, 12.66, 6.34], [5.73, 9.12, 0.44], [1.49, 2.27, 4.3], [14.01, 3.14, 7.18], [11.28, 6.88, 5.72], [3.95, 2.85, 13.53], [0.01, 11.9, 6.69], [10.19, 2.81, 2.74]]}}, "density": {"method": "The volume that VASP's r²SCAN+rVV10 gave after the learned potential's quench.", "known_error": "It was about 4% under the measured density in 32 chalcogenide glasses and films.", "g_per_cm3": 4.71}, "thermal_conductivity": {"method": "Calculated by the harmonic theory of Allen and Feldman, in r²SCAN+rVV10 without spin, by our plane-wave PAW DFT code. That relaxed the cell's atoms again at its volume, to 0.003 eV/Å, and found its force constants by perturbation theory, at 300 eV and Γ. They were interpolated to 4×4×4 wavevectors, with the long-ranged forces of the Born charges. A mode's diffusivity sums its couplings to the others by the heat flux, and we gave that sum's delta function a Gaussian's standard deviation of 0.36 meV, which is four spacings of the lower half of the modes. The modes have Bose–Einstein statistics, and the structure is frozen at every temperature. Anharmonicity, the long free paths of sound waves, any electrons' heat and a film's interfaces are left out.", "known_error": "It usually reads low, and it failed its check on changes. For about 35 chalcogenide glasses and films at room temperature, it gave a median of about 0.75 of the measured value, and 0.6 to 1.15 for eight in ten. Most bulk selenides read about 0.7, as did Ge₂Sb₂Te₅, the best-measured film, while one laboratory's films and two Te-rich glasses mostly read high. It followed the changes among bulk Ge–Ga–Se glasses, but among like tellurides it did worse than assuming none. Other temperatures are unchecked, and many such glasses soften or crystallise below 600 K.", "at_300_k_w_per_m_k": 0.177, "along_x_y_and_z_at_300_k_w_per_m_k": [0.2, 0.164, 0.166], "by_temperature_w_per_m_k": {"100 K": 0.161, "150 K": 0.17, "200 K": 0.174, "250 K": 0.176, "300 K": 0.177, "400 K": 0.178, "500 K": 0.178, "600 K": 0.178}}, "run_times": ["r²SCAN+rVV10 relaxation, perturbation theory with a field and Allen–Feldman sums in our DFT code (100 atoms): 971 s on 16 vCPUs (AMD EPYC)."]}